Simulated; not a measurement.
{"formula": "La5Co2Pd", "space_group": "I4/mcm", "property": "magnetic ground state among collinear orders", "method": {"name": "r²SCAN", "program": "dft", "known_error": "On metals of V to Ni other than oxides and halides in our tests, it told rightly whether a magnet has a net moment or is an antiferromagnet in 82 of 96, made strong magnets' net moments 14% too large on average, and gave moments to 13 of 22 that have no magnetic order. Its competing phases and elements may have used any of our builds. Put on one zero, their energies agreed within 0.13 meV per atom in nine of ten, but about one magnetic run in fifty ended in another state."}, "notes": ["The moments are spins alone, and a site's is that within a sphere whose radius is about 0.4 of its atom's shortest bond.", "A label such as La2 counts that element's sites, in the structure's order.", "r²SCAN puts the magnetic metals Cr, Fe and Co too low in energy beside many of their compounds, so one that has been made can seem unstable, most of all where that element is among its competing phases.", "Plain r²SCAN's moments in the antiferromagnetic metals that we tested were about right where the measured ones are large, but 1 to 2 μB too high where those are about 2 μB or less. Plain r²SCAN also gives moments, small or large, to many metals that have no magnetic order."], "caution": "Some of these results are doubtful; see the notes after them.", "values": {"magnetic_order": "antiferromagnetic", "kind_of_order_is_decided_in_this_method": true, "net_moment_μB_per_formula_unit": 0.0, "site_moments_μB": {"La2": [0.04, -0.04], "Co": [0.66, -0.66]}, "list_of_orders": [{"order": "spins opposed in all of the Co–Co pairs at 4.21 Å and all at 7.37 Å", "energy_meV_per_magnetic_atom": -9.2}, {"order": "the ground state's order (spins opposed in all of the Co–Co pairs at 4.21 Å and none at 7.37 Å)", "energy_meV_per_magnetic_atom": -8.8}, {"order": "spins opposed in all of the Co–Co pairs at 4.21 Å and all at 7.37 Å (0.5 μB on Co)", "energy_meV_per_magnetic_atom": -6.7}, {"order": "spins opposed in half of the Co–Co pairs at 4.21 Å and none at 7.37 Å (0.5 μB on Co)", "energy_meV_per_magnetic_atom": -3.6}, {"order": "no moments", "energy_meV_per_magnetic_atom": 0}]}, "structure": {"cell": {"a": 7.648, "c": 14.127}, "sites": [["La", "4c", 0, 0, 0], ["La", "16l", 0.1648, 0.6648, 0.1343], ["Co", "8h", 0.3667, 0.8667, 0], ["Pd", "4a", 0, 0, 0.25]], "relaxed_in": "r²SCAN", "starting_structure": "a calculated one from the Alexandria database"}, "ground_state": {"method": "r²SCAN", "program": "dft", "energy_above_hull_meV_per_atom": 89}, "notes_on_the_results": {"notes": ["By their coarse meshes of k-points, the list's energies can be several meV off.", "Spins are parallel out to 2.88 Å, and opposed in all of the Co–Co pairs at 4.22 Å and in none at 5.97 Å. The spins form (100) layers 1.8 to 2.0 Å apart, two up and two down. DFT often gives a metal weak moments that the real one lacks, so this one's may not be real.", "This is the lowest state found from 11 collinear starts. The list's distances and energies, per Co, are from rougher runs with fewer k-points, on the structure relaxed from parallel spins. With the two compared states relaxed and with the full k-points, this state lies 11.0 meV per Co below the state without moments. The order that is lowest in the list has no final run to set against this one, so the pattern of the opposed spins is in doubt. The list leaves out further states, from −2.7 up."]}}